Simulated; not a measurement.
{"formula": "BaAg2Br4", "space_group": "I-42d", "property": "refractive index and optical absorption", "method": {"name": "r²SCAN+rVV10 by independent particles, moved to HSE06's gap, without excitons, local fields, phonons or spin–orbit coupling", "program": "dft", "known_error": "In our tests on 54 crystals with direct gaps over 1.2 eV, it missed the refractive index measured below the gap by 3% on average, while Abbe numbers were about a quarter too high, and absorption near the edge was often only half the measured."}, "notes": ["The onsets share the error of HSE06's gap. In our tests on 80 compounds of Cu or Ag, HSE06 missed the measured gap by 0.35 eV on average, and was usually too narrow.", "The remaining notes are on the crystal's structure and ground state.", "r²SCAN+rVV10 puts Cu's and Ag's filled d levels too high, so such a compound's gap is typically 1 to 2 eV too narrow, and can close."], "structure": {"cell": {"a": 9.985, "c": 8.582}, "sites": [["Ag", "8d", 0.4099, 0.25, 0.125], ["Ba", "4a", 0, 0, 0], ["Br", "16e", -0.0018, 0.6876, 0.9185]], "relaxed_in": "r²SCAN+rVV10", "starting_structure": "a calculated one from the Alexandria database"}, "values": {"refractive_index_at_long_wavelengths": 1.94, "electronic_permittivity": 3.77, "refractive_index_at_589_nm": 1.99, "refractive_index_at_589_nm_by_polarisation": {"across c": 1.98, "along c": 2.02}, "birefringence_at_long_wavelengths": 0.033, "birefringence_at_589_nm": 0.037, "abbe_number": 26, "onset_of_direct_absorption_at_1_per_μm_eV": 3.78, "onset_above_band_gap_eV": 0.32, "onset_of_direct_absorption_at_10_per_μm_eV": 4.98, "direct_absorption_at_589_nm_per_μm": 0, "efficiency_of_an_ideal_solar_cell_0.5_μm_thick_by_direct_absorption_percent": 0.4}, "ground_state": {"method": "r²SCAN+rVV10", "program": "dft", "energy_above_hull_meV_per_atom": 59, "magnetic_order": "none"}, "notes_on_the_results": {"notes": ["Every transition is moved up by 0.87 eV, which makes the least direct gap 3.51 eV, as in HSE06. The band gap in HSE06 is 3.46 eV, and without phonons nothing is absorbed between the two.", "The transition across r²SCAN+rVV10's least direct gap, at Γ, is forbidden or nearly so: its Kane energy 2|p|²/m is under 0.01 eV. The first transition at that point whose mean Kane energy is 1 eV or more lies 0.21 eV higher.", "Some polarisation reaches 1 per μm at 3.76 eV, and at 3.90 eV all of them do, a spread of 0.13 eV. By axis, it is first reached at 3.76 eV across c and 3.90 eV along c.", "Up to 11 eV, the mean ε₂, smoothed by 0.1 eV, has a peak of 6.1 at 8.3 eV."]}, "run_times": {"this_property": ["HSE06 single point with band energies (14 atoms, 3×3×3 k-mesh, bands at 5 k-points): 46 s on 16 vCPUs (Intel Xeon).", "r²SCAN+rVV10 single point with independent-particle optics (14 atoms, 45 k-points, 161 bands, k·p interpolation between the k-points): 2.2 min on 4 vCPUs (Intel Xeon).", "r²SCAN+rVV10 single point with independent-particle optics (14 atoms, 45 k-points, 1 k-point for the optics, 42 empty bands): 60 s on 4 vCPUs (Intel Xeon).", "Together these used 25 vCPU-minutes."]}}